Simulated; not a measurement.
{"formula": "CaBi2O4", "space_group": "R3m", "property": "refractive index and optical absorption", "method": {"name": "r²SCAN with spin–orbit coupling, by independent particles, with the shift that would give HSE06's gap without the coupling, and without excitons, local fields or phonons", "program": "dft", "known_error": "In our tests it missed 15 measured gaps of compounds of Tl, Pb or Bi by 0.4 eV on average, mostly too low, and eight refractive indices were 4% too high."}, "notes": ["Each transition is smeared by 0.1 eV, which limits how well an onset is placed.", "The remaining notes are on the crystal's structure and ground state.", "The gap in r²SCAN is typically 20 to 30% too narrow, by our tests.", "With spin–orbit coupling a gap in r²SCAN is usually too narrow, so it needn't be nearer the real one than the gap without."], "values": {"refractive_index_at_long_wavelengths": 2.4, "electronic_permittivity": 5.76, "refractive_index_at_589_nm": 2.63, "refractive_index_at_589_nm_by_polarisation": {"across c": 2.62, "along c": 2.66}, "birefringence_at_long_wavelengths": 0.01, "birefringence_at_589_nm": 0.04, "abbe_number": null, "onset_of_direct_absorption_at_1_per_μm_eV": 2.48, "onset_above_band_gap_eV": 0.49, "onset_of_direct_absorption_at_10_per_μm_eV": 2.95, "direct_absorption_at_589_nm_per_μm": 0, "efficiency_of_an_ideal_solar_cell_0.5_μm_thick_by_direct_absorption_percent": 9.7}, "structure": {"cell": {"a": 7.008, "c": 17.048}, "sites": [["Ca", "3a", 0, 0, 0], ["Ca", "3a", 0, 0, 0.3758], ["Bi", "3a", 0, 0, 0.6188], ["Bi", "9b", 0.1683, 0.8317, 0.8306], ["O", "3a", 0, 0, 0.2381], ["O", "3a", 0, 0, 0.7474], ["O", "9b", 0.1536, 0.8464, 0.0891], ["O", "9b", 0.1787, 0.8213, 0.5831]], "relaxed_in": "r²SCAN", "starting_structure": "a calculated one from the Materials Project"}, "ground_state": {"method": "r²SCAN", "program": "dft", "energy_above_hull_meV_per_atom": 148, "magnetic_order": "none"}, "notes_on_the_results": {"notes": ["Every transition is moved up by 0.55 eV, which without the coupling would make the least direct gap 2.92 eV, as in HSE06. The coupling narrows r²SCAN's least direct gap by 0.44 eV, to 1.94 eV, which the shift makes 2.48 eV. It narrows r²SCAN's band gap by 0.33 eV, and the same change turns the 2.32 eV in HSE06 into 1.99 eV.", "The polarisations' onsets lie close together: their spread, from where one reaches 1 per μm to where all do, is 0.01 eV.", "Up to 9 eV, the mean ε₂, smoothed by 0.1 eV, has peaks of 4.6 at 3.8 eV and 7.3 at 5.3 eV.", "The mean index rises by 0.3476 from 656 to 486 nm, for an Abbe number of 4.7, which doesn't count, since the crystal absorbs at or near those wavelengths.", "Sunlight (AM1.5G) offers 14.7 mA/cm² above the band gap of 1.99 eV, of which a film 500 nm thick on a mirror, with no reflection at its front, absorbs 6.3 by direct transitions. With only the radiative loss of a perfect absorber with that gap, a film's efficiency would be 9.7%. With so indirect a gap a real film also absorbs with a phonon's help, as silicon does, and could be far more efficient.", "Without the coupling, by the same functional and shift, absorption would reach 1 per μm at 2.92 eV, which is 0.60 eV above its band gap of 2.32 eV; the spread between polarisations would be 0.13 eV; the index at 589 nm would be 2.46; a film's efficiency would be 4.2%.", "The remaining notes are on the crystal's structure and ground state.", "The crystal lies 148 meV per atom above another structure of this formula, one from the Materials Project in space group C2/c."]}, "run_times": {"this_property": ["r²SCAN single point (14 atoms, 50 k-points): 8 s on 4 vCPUs (AMD EPYC).", "HSE06 single point with band energies (14 atoms, 50 k-points, bands at 3 k-points): 26 s on 16 vCPUs (AMD EPYC).", "r²SCAN+SOC single point with band energies (14 atoms, 50 k-points, with a search for the band edges over many further k-points): 17 s on 16 vCPUs (AMD EPYC).", "r²SCAN+SOC single point with independent-particle optics (14 atoms, 4×4×4 k-mesh, 16×16×16 k-mesh for the optics, 246 bands): 12 min on 16 vCPUs (AMD EPYC).", "r²SCAN single point with independent-particle optics (14 atoms, 4×4×4 k-mesh, 16×16×16 k-mesh for the optics, 123 bands): 99 s on 16 vCPUs (AMD EPYC).", "r²SCAN single point with independent-particle optics (14 atoms, 4×4×4 k-mesh, 123 bands, k·p interpolation between the k-points): 36 s on 4 vCPUs (AMD EPYC).", "Together these used 3.9 vCPU-hours."]}}